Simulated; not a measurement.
{"formula": "La2Pt4GaGe3", "space_group": "P-4m2", "property": "relaxed structure and formation energy", "method": {"name": "r²SCAN", "program": "our DFT code", "known_error": "On alloys and other crystals with few anions or none in our tests, it missed measured formation enthalpies by 0.05 eV per atom and volumes by 1.5% on average. Its competing phases and elements may have used any of our builds. Put on one zero, their energies agreed within 0.13 meV per atom in nine of ten, but about one magnetic run in fifty ended in another state."}, "notes": ["A learned potential took the relaxation's first steps, and DFT finished it. No distortion of lower symmetry was looked for, except any that an order of spins or orbitals brings, so the crystal may be unstable against one.", "The values with spin–orbit coupling rest on a further run, with no atom moved. All the others leave it out. In our tests on six compounds, our DFT code and VASP differed by 0.01 eV per atom on average in the coupling's effect on the formation energy.", "The hull is built from a list of measured and predicted phases of these elements, in the same method. Most of those were relaxed by a learned potential and then loosely by DFT, which in a few left the potential's cell as it was.", "In our tests the cohesive energies of 22 transition metals missed by 0.4 eV per atom on average, and a compound carries its elements' errors in proportion.", "The states at the Fermi level are averaged over about 0.1 eV.", "A label such as Pt1 counts that element's sites, in the structure's order.", "The formation energy is relative to double hcp La, fcc Pt, α-Ga and diamond Ge.", "Our list of phases has no other structure of this formula, so none was compared."], "values": {"formation_energy_eV_per_atom": -1.056, "energy_above_hull_meV_per_atom": 0, "cohesive_energy_eV_per_atom": 5.56, "band_gap_eV": 0.0, "states_at_fermi_level_per_eV_per_atom": 0.5, "unenhanced_sommerfeld_coefficient_mJ_per_K2_per_mol_of_atoms": 1.17, "density_g_per_cm3": 11.49, "volume_Å3_per_atom": 19.46, "magnetic_order": "none", "formation_energy_with_spin_orbit_eV_per_atom": -1.039, "band_gap_with_spin_orbit_eV": 0.0, "states_at_fermi_level_with_spin_orbit_per_eV_per_atom": 0.49, "dimensions_of_bonding": 3, "is_polar": false, "nearest_neighbours_Å": {"Pt–Ge": 2.48, "Pt–Ga": 2.54, "La–Ga": 3.32}, "neighbours": {"La": "2 Ga at 3.32 Å, 6 Ge (2 at 3.32 and 4 at 3.35 Å) and 8 Pt (4 at 3.33 and 4 at 3.37 Å) [1 more Ge at 3.86 Å]", "Pt1 and Pt2": "4 Ge at 2.55 Å, 4 Pt at 3.10 Å and 4 La at 3.37 Å", "Pt3": "3 Ge (1 at 2.48 and 2 at 2.54 Å), 2 Ga at 2.54 Å and 4 La at 3.33 Å", "Ga": "4 Pt at 2.54 Å, 4 Ge at 3.10 Å and 4 La at 3.32 Å", "Ge1": "4 Pt at 2.54 Å, 4 Ga at 3.10 Å and 4 La at 3.32 Å", "Ge2": "5 Pt (1 at 2.48 and 4 at 2.55 Å) and 4 La at 3.35 Å [1 more La at 3.86 Å]"}, "lowest_mixture_of_other_formulas": [{"formula": "LaPt2Ge2", "space_group": "P2_1/c", "share_of_atoms": 0.667, "formation_energy_eV_per_atom": -1.045, "structure_is_from": "the Materials Project"}, {"formula": "La2Pt4Ga3Ge", "space_group": "P-4m2", "share_of_atoms": 0.333, "formation_energy_eV_per_atom": -1.069, "structure_is_from": "Alexandria"}], "energy_above_that_mixture_meV_per_atom": -3}, "structure": {"cell": {"a": 4.384, "c": 10.122}, "sites": [["La", "2g", 0, 0.5, 0.2535], ["Pt", "1a", 0, 0, 0], ["Pt", "1b", 0.5, 0.5, 0], ["Pt", "2g", 0, 0.5, 0.6267], ["Ga", "1c", 0.5, 0.5, 0.5], ["Ge", "1d", 0, 0, 0.5], ["Ge", "2g", 0, 0.5, 0.8719]], "relaxed_in": "r²SCAN", "before_relaxation": {"source": "a calculated one from the Alexandria database", "space_group": "P-4m2", "cell": {"a": 4.424, "c": 10.124}, "sites": [["La", "2g", 0, 0.5, 0.2536], ["Pt", "1a", 0, 0, 0], ["Pt", "1b", 0.5, 0.5, 0], ["Pt", "2g", 0, 0.5, 0.6274], ["Ga", "1c", 0.5, 0.5, 0.5], ["Ge", "1d", 0, 0, 0.5], ["Ge", "2g", 0, 0.5, 0.8728]]}}, "notes_on_the_results": {"notes": ["The relaxed crystal is itself among the listed phases, one from Alexandria.", "No lower state came from starting with parallel or opposed spins."]}, "run_times": {"relaxation_and_ground_state": ["The learned potential PET-MAD, first guess at the structure, which DFT may not use (10 atoms): 14 s on 4 vCPUs (Intel Xeon).", "Our DFT code, r²SCAN single point, 9 runs (10 atoms): from 13 s (192 k-points, light settings) to 29 s (432 k-points) on 4 vCPUs (AMD EPYC), summing to 2.9 min.", "Our DFT code, r²SCAN single point, 3 runs (20 atoms, spin-polarised, light settings): from 18 s (98 k-points) to 37 s (128 k-points) on 16 vCPUs (AMD EPYC), summing to 77 s.", "Our DFT code, r²SCAN relaxation (10 atoms, 196 k-points, 4 steps): 26 s on 4 vCPUs (AMD EPYC).", "Our DFT code, r²SCAN single point with band energies (10 atoms, 256 k-points, bands at 115 k-points): 15 s on 16 vCPUs (AMD EPYC).", "Our DFT code, r²SCAN single point with density of states (10 atoms, 147 k-points, 1,176-point k-mesh for the density of states): 14 s on 16 vCPUs (AMD EPYC).", "Our DFT code, r²SCAN+SOC single point with density of states (10 atoms, 147 k-points, 1,176-point k-mesh for the density of states): 44 s on 16 vCPUs (AMD EPYC).", "Together these used 54 vCPU-minutes."]}}